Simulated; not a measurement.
{"formula": "Na2IrO3", "space_group": "C2/m", "property": "the optical frequencies, with the atoms that move in each", "method": {"name": "lattice dynamics at Γ, starting from the crystal as relaxed in rVV10", "program": "VASP 6.6.1", "run_in": "rVV10", "as_run": ["VASP calculated the vibrations at Γ from displacements in rVV10, for the relaxed crystal, in its magnetic order."], "in_general": "The harmonic frequencies at the zone centre of the primitive cell are calculated in the ground state's own method and magnetic order, for a metal or an insulator. They leave out the longitudinal shift, anharmonicity and the rest of the zone, so they can't show that a crystal is stable. Against 15 or more crystals' measurements, r²SCAN's and HSE06's highest frequency was typically 2 or 3% off, more if soft. Our DFT code gives the force constants, or VASP the forces on displaced atoms, from which our own scripts take them. The scripts impose the crystal's symmetry and the acoustic sum rule, and find the modes.", "caveats": ["The ground state's runs didn't search the filling of the open d or f shell, so a state of lower energy, perhaps with a gap, may have been missed."]}, "notes": ["VASP calculated the vibrations at Γ from displacements in rVV10, for the relaxed crystal, in its magnetic order."], "structure": {"cell": {"a": 5.549, "b": 9.576, "c": 5.598, "beta": 109.65}, "sites": [["Na", "2a", 0, 0, 0], ["Na", "2d", 0, 0.5, 0.5], ["Na", "4g", 0, 0.3408, 0], ["Ir", "4h", 0, 0.1669, 0.5], ["O", "4i", 0.2065, 0, 0.7108], ["O", "8j", 0.246, 0.1837, 0.2921]], "relaxed_in": "rVV10", "starting_structure": "a calculated one from the Materials Project"}, "values": {"lowest_optical_vibration_at_Γ_in_cm⁻¹": 121, "highest_vibration_at_Γ_without_the_longitudinal_shift_in_cm⁻¹": 511}, "notes_on_the_results": {"notes": ["Optical vibrations at Γ in cm⁻¹, each with the element that has the largest share of its kinetic energy: 121 (87% Na), 148 (82% Ir), 150 (77% Na), 150 (87% Na), 173 (85% Na), 182 (90% Ir), 185 (76% Ir), 193 (87% Na), 208 (87% Na), 220 (66% Na), 228 (66% Na), 241 (88% Na), 258 (87% Na), 258 (94% Na), 271 (87% Na), 346 (96% O), 347 (85% O), 354 (67% O), 361 (92% O), 364 (93% O), 378 (97% O), 389 (78% O), 402 (95% O), 404 (68% O), 407 (94% O), 424 (94% O), 443 (99% O), 445 (98% O), 445 (100% O), 455 (81% O), 478 (91% O), 478 (90% O), 511 (100% O).", "Each element's frequency in cm⁻¹, if one of its atoms moved in every primitive cell, all in step, with the other atoms held, as a root mean square over sites and directions: Na 229, Ir 194 and O 400. The root mean square of all the frequencies at Γ, with the three acoustic ones as zero, is 322 cm⁻¹."]}, "run_times": {"this_calculation": ["VASP, rVV10 forces in one displaced cell for Γ phonons, 30 runs (12 atoms, 648 k-points, spin-polarised): 6.2 min to 2.4 h each on 16 vCPUs, summing to 16 h."]}}